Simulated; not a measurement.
{"property": "binding energies and charge levels of a defect pair", "host": "silicon", "formula": "Si", "space_group": "Fd-3m", "defect": "S on a site of Si next to an interstitial O", "symbol": "S_Si–O_i", "method": "The defects' values and the gaps are calculated by DFT, and not measured. The main ones are the hybrid HSE06's, with r²SCAN's beside them where those were obtained. The program is the DFT code, a plane-wave PAW code, at 420 eV, with one mean-value k-point in each supercell. In every functional the cell is held at r²SCAN's lattice, and the host's sites and the distances between them are r²SCAN's. At each charge r²SCAN relaxed many starts in the small cell (sites, bonds made or broken, spins and random moves), and the best of those in the main cell. HSE06 then relaxed the best few at the charges that might be stable, with further starts where a carrier might settle on one atom. In the main cell the lowest states' energies add r²SCAN's change from that k-point to a 2×2×2 mesh. Charged cells have Kumagai and Oba's correction (Phys. Rev. B 89, 195205), by our own code, with the static permittivity. Band edges are the perfect crystal's in the same functional, a hybrid's from a coarse mesh plus r²SCAN's change to a fine one, and they aren't shifted to the measured gap. As a check of the size, r²SCAN's lowest structures were relaxed again in the large cell. There is no spin–orbit coupling, dispersion term or vibrational energy. Each run's spin is collinear and fixed. Open shells with no net spin were tried only on dangling bonds in a covalent crystal, or where some moments had turned over by themselves. Holes on separate anions were mostly tried only with parallel spins, so their net spin is undecided.", "known_error": "Against 60 measured levels of pairs, most of them in Si and none a deep one in an oxide, this method's HSE06 missed by 0.09 eV on average and by at most 0.42, so close levels or spins may be in the wrong order, and 14 of the 60 came out metastable or at or beyond a band's edge. Against 18 measured binding energies HSE06 missed by 0.21 eV on average and by at most 0.74, nearly always binding too strongly. Other functionals' values weren't checked against measurements. Levels in wide-gap oxides and nitrides are probably less sure, since they move with the share of exact exchange. The large cell moved about 95% of r²SCAN's levels and bindings by 0.09 eV or less, though it tends to move a layered host's further. Searching 61 defects again, with three times the random moves, found a lower state in HSE06 for 5 of them, by 0.2 to 0.5 eV, and at 7 of 183 stable charges.", "definitions": "The two parts are nearest neighbours of their kinds of site, and an interstitial lies beside its partner or on an atom beside it. A binding energy is the separate parts' energy less the pair's, so it's positive where they attract. At a fixed charge the parts share it in the cheapest way that their counted states allow, which may leave a hole (h⁺) or an electron (e⁻) to the crystal. At a given Fermi level each has its own stable charge, and electrons come and go at that level. A neutral defect is the lowest of its neutral state and its charged ones with their carriers given to the crystal, at the band's edge or self-trapped. Each charge has the lowest sites, shape and spin that were found for it, so a level may join states on unlike sites. Levels are thermodynamic. Stable charges, structures and unlabelled values are HSE06's. A level at or just beyond an edge is of a localised state, and may lie inside the real gap, above all where HSE06's is too narrow. Another functional's values are for the same charges, from its own valence band, and may lie outside its own gap. They're left out where no such state was obtained in it, or its lowest isn't counted. A state isn't counted if a carrier has over 30% of its weight spread on the far half of the atoms, so shallow, hydrogen-like levels are missing, and such a donor or acceptor shows as charged across the gap. Nor is one in which the host breaks down at an extreme charge, by joining its anions with more holes than the parts bring or by further atoms leaving their sites, though most that have a milder charge's shape do count, as do most pairs with v_O at +2. Such states weren't searched in full. A state's energy is its cell's less the perfect cell's, with its electrons exchanged at the valence band's top and no reservoir for its atoms. Its nearest atoms are in Å from its middle. An atom's moment is the spin in its share of the cell, which can be a neighbour's dangling bond's. A small v is a vacancy.", "notes_with_values_in_HSE06_unless_they_name_another_method": [], "band_gap_eV": {"HSE06": 1.14, "r2SCAN": 0.77}, "binding_energies": {"at_fixed_charge": [{"reaction": "S_Si(+2) + O_i(0) → S_Si–O_i(+2)", "binding_eV": {"HSE06": 0.43, "r2SCAN": 0.43, "r2SCAN_in_the_large_cell": 0.43}}, {"reaction": "S_Si(+1) + O_i(0) → S_Si–O_i(+1)", "binding_eV": {"HSE06": 0.48, "r2SCAN": 0.46, "r2SCAN_in_the_large_cell": 0.46}}, {"reaction": "S_Si(0) + O_i(0) → S_Si–O_i(0)", "binding_eV": {"HSE06": 0.58, "r2SCAN": 0.41, "r2SCAN_in_the_large_cell": 0.39}}], "by_fermi_level_in_HSE06": [{"fermi_level": "the valence band's top", "reaction": "S_Si(+2) + O_i(0) → S_Si–O_i(+2)", "binding_eV": {"HSE06": 0.43}}, {"fermi_level": "mid-gap", "reaction": "S_Si(+1) + O_i(0) → S_Si–O_i(+1)", "binding_eV": {"HSE06": 0.48}}, {"fermi_level": "the conduction band's bottom", "reaction": "S_Si(0) + O_i(0) → S_Si–O_i(0)", "binding_eV": {"HSE06": 0.58}}], "between_neutral_defects_in_HSE06": {"binding_eV": {"HSE06": 0.58}, "with_their_carriers_in_the_crystal": []}}, "stable_charges_in_HSE06": [2, 1, 0], "charge_transition_levels": [{"transition": "(+2/+1)", "above_valence_band_eV": {"HSE06": 0.49, "r2SCAN": 0.2, "r2SCAN_in_the_large_cell": 0.19}, "below_conduction_band_in_HSE06_eV": 0.66}, {"transition": "(+1/0)", "above_valence_band_eV": {"HSE06": 0.81, "r2SCAN": 0.63, "r2SCAN_in_the_large_cell": 0.64}, "below_conduction_band_in_HSE06_eV": 0.33}], "parts_alone": {"S_Si": {"stable_charges_in_HSE06": [2, 1, 0], "charge_transition_levels": [{"transition": "(+2/+1)", "above_valence_band_eV": {"HSE06": 0.54, "r2SCAN": 0.22, "r2SCAN_in_the_large_cell": 0.22}, "below_conduction_band_in_HSE06_eV": 0.61}, {"transition": "(+1/0)", "above_valence_band_eV": {"HSE06": 0.91, "r2SCAN": 0.58, "r2SCAN_in_the_large_cell": 0.57}, "below_conduction_band_in_HSE06_eV": 0.24}]}, "O_i": {"stable_charges_in_HSE06": [0], "charge_transition_levels": []}}, "states": [{"method": "HSE06, with r²SCAN's change to the finer mesh in its energy", "charge": 2, "stable_for_fermi_levels_eV": [0.0, 0.49], "net_spin_μB": 0, "structure": "One S lies on a 4-fold site of Si, with 4 Si at 2.33 to 2.46 Å and 1 O at 2.84 Å. One O lies between the sites, with 2 Si at 1.59 to 1.64 Å. Those two atoms are 2.84 Å apart. Of the host's other atoms, these have drawn apart: Si–Si from 2.36 to 3.15 Å.", "energy_eV": {"HSE06": -833.627}, "of_which_Kumagai_Oba_correction_eV": 0.454, "nearest_atoms": ["S -1.00 -0.16 0.99", "O 1.00 0.16 -0.99", "Si 0.27 1.39 -0.28", "Si 2.06 -0.49 -2.06", "Si -2.33 1.20 2.33", "Si 0.53 -1.61 2.26", "Si -2.27 -1.62 -0.53", "Si 3.35 -1.69 -0.55", "Si 0.54 -1.69 -3.35", "Si 1.84 2.58 0.99", "Si -0.99 2.57 -1.84"]}, {"method": "HSE06, with r²SCAN's change to the finer mesh in its energy", "charge": 1, "stable_for_fermi_levels_eV": [0.49, 0.81], "net_spin_μB": 1, "structure": "One O lies between the sites, with 2 Si at 1.60 to 1.64 Å. One S lies 0.35 Å from a 4-fold site of Si, with 3 Si at 2.25 to 2.35 Å and 1 O at 2.82 Å. Those two atoms are 2.82 Å apart. Of the host's other atoms, these have drawn apart: Si–Si from 2.36 to 3.14 Å. Its largest moments, in μB, are 0.49 on Si.", "energy_eV": {"HSE06": -833.139}, "of_which_Kumagai_Oba_correction_eV": 0.127, "nearest_atoms": ["O 1.05 0.08 -0.94", "S -1.05 -0.08 0.94", "Si 0.31 1.32 -0.24", "Si 2.14 -0.55 -1.98", "Si -2.28 1.18 2.33", "Si -2.18 -1.59 -0.47", "Si 0.79 -1.82 2.42", "Si 0.64 -1.75 -3.29", "Si 3.44 -1.76 -0.47", "Si 1.90 2.49 1.03", "Si -0.89 2.54 -1.81"]}, {"method": "HSE06, with r²SCAN's change to the finer mesh in its energy", "charge": 0, "stable_for_fermi_levels_eV": [0.81, 1.14], "net_spin_μB": 0, "structure": "One S lies between the sites, with 3 Si at 2.20 to 2.65 Å and 1 O at 2.65 Å. One O lies between the sites, with 2 Si at 1.65 to 1.69 Å. A 4-fold site of Si is empty, 1.30 Å from the S and 1.45 Å from the O. Those two atoms are 2.65 Å apart.", "energy_eV": {"HSE06": -832.328}, "of_which_Kumagai_Oba_correction_eV": 0, "nearest_atoms": ["S -0.39 0.39 1.18", "O 0.23 -0.23 -1.31", "Si 1.39 -1.39 -1.53", "Si -0.96 0.96 -1.34", "Si -1.28 -1.55 1.71", "Si 1.55 1.28 1.71", "Si -2.66 -0.17 2.99", "Si 0.17 2.66 2.99", "Si 0.14 -2.95 -2.71", "Si 2.96 -0.13 -2.71", "Si -2.42 2.42 0.07", "Si -2.56 -0.19 -2.63", "Si 0.19 2.56 -2.63", "Si -1.22 1.22 4.26"], "next_state_found": {"method": "HSE06, with r²SCAN's change to the finer mesh in its energy", "higher_by_eV": {"HSE06": 0.07}, "net_spin_μB": 0, "structure": "One S lies between the sites, with 3 Si at 2.22 to 2.45 Å. One O lies between the sites, with 2 Si at 1.66 to 1.67 Å. A 4-fold site of Si is empty, 1.03 Å from the S and 2.21 Å from the O. Those two atoms are 3.05 Å apart. Of the host's other atoms, these have drawn together: Si–Si from 3.85 to 2.64 Å. Of the host's other atoms, these have drawn apart: Si–Si from 2.36 to 3.15 Å."}}, {"method": "HSE06, with r²SCAN's change to the finer mesh in its energy", "charge": -1, "stable_for_fermi_levels_eV": null, "net_spin_μB": 1, "structure": "One S lies 0.44 Å from a 4-fold site of Si, with 4 Si at 2.18 to 2.78 Å and 1 O at 2.79 Å. One O lies between the sites, with 2 Si at 1.61 to 1.63 Å. Those two atoms are 2.79 Å apart. Of the host's other atoms, these have drawn apart: Si–Si from 2.36 to 3.14 Å. Its largest moments, in μB, are 0.26 on Si, 0.26 on Si and 0.11 on S.", "energy_eV": {"HSE06": -830.81}, "of_which_Kumagai_Oba_correction_eV": 0.056}], "search": {"charges_tried": [-2, -1, 0, 1, 2, 3, 4], "r2SCAN_relaxations_in_the_small_cell": 441, "r2SCAN_relaxations_in_the_main_cell": 27, "HSE06_relaxations": 12}, "host_crystal": {"lattice": "relaxed in r²SCAN", "primitive_cell_Å": ["0.0000 2.7221 -2.7221", "-2.7221 -2.7221 0.0000", "0.0000 2.7221 2.7221"], "atoms_Å": ["Si -2.0415 0.6805 -2.0416", "Si -0.6805 2.0416 2.0416"], "static_permittivity_in_r2SCAN_xx_yy_zz": [11.7, 11.7, 11.7], "supercells": {"small": {"atoms": 64, "nearest_image_Å": 10.9}, "main": {"atoms": 216, "nearest_image_Å": 16.3, "matrix": [[-3, -6, -3], [-3, 0, 3], [-3, 0, -3]], "k_point": [0.23, -0.23, -0.25]}, "large": {"atoms": 512, "nearest_image_Å": 21.8}}}, "run_times": ["search of many r²SCAN relaxations, four at a time, in the small cell, 12 runs (64 to 65 atoms): 481 to 1,113 s each on 16 vCPUs (AMD EPYC, Intel Xeon).", "r²SCAN relaxation, in the main cell, 28 runs: 70 to 488 s each on 8 vCPUs (AMD EPYC, Intel Xeon).", "HSE06 band edges, in the primitive cell (2 atoms): 7 s on 32 vCPUs (AMD EPYC).", "r²SCAN band edges, in the primitive cell, 2 runs (2 atoms): 6 to 14 s each on 32 vCPUs (AMD EPYC).", "HSE06 relaxation, in the main cell, 13 runs: 7 to 22 s each on one H100.", "r²SCAN single point, in the main cell on 2×2×2 k-points, 18 runs: 87 to 437 s each on 16 vCPUs (AMD EPYC, Intel Xeon).", "r²SCAN single point, in the main cell, 8 runs: 67 to 148 s each on 8 vCPUs (AMD EPYC, Intel Xeon).", "r²SCAN relaxation, in the large cell: 113 s on 32 vCPUs (AMD EPYC).", "r²SCAN relaxation, in the large cell, 3 runs: 9 to 19 s each on one H100."]}